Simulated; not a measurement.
{"formula": "Nb2P4O15", "space_group": "P-1", "property": "relaxed structure and formation energy", "method": {"name": "r²SCAN", "program": "dft", "known_error": "On oxides and halides in our tests, it missed measured formation enthalpies by 0.07 eV per atom and volumes by 1% on average. Its competing phases and elements may have used any of our builds. Put on one zero, their energies agreed within 0.13 meV per atom in nine of ten, but about one magnetic run in fifty ended in another state."}, "notes": ["The hull is built from a list of measured and predicted phases of these elements, in the same method. Most of those were relaxed by a learned potential and then loosely by DFT, which in a few left the potential's cell as it was.", "In our tests the cohesive energies of 22 transition metals missed by 0.4 eV per atom on average, and a compound carries its elements' errors in proportion.", "A label such as Nb1 counts that element's sites, in the structure's order.", "The formation energy is relative to bcc Nb, black P (measured enthalpies usually start from red P or else from white P, which lies higher) and O₂ molecules.", "In a wide-gap oxide of Ti, V, Nb, Ta, Mo or W, the gap in r²SCAN is typically 0 to 15% below the measured edge of absorption, by our tests."], "values": {"formation_energy_eV_per_atom": -2.497, "energy_above_hull_meV_per_atom": 16, "cohesive_energy_eV_per_atom": 5.78, "band_gap_eV": 4.07, "gap_is_direct": false, "least_direct_gap_eV": 4.12, "density_g_per_cm3": 3.04, "volume_Å3_per_atom": 14.29, "magnetic_order": "none", "dimensions_of_bonding": 3, "is_polar": false, "nearest_neighbours_Å": {"P–O": 1.47, "Nb–O": 1.69}, "neighbours": {"Nb1 and Nb2": "6 O (1 at 1.69 and 5 at 2.01 to 2.30 Å) [NbO₆ octahedron, uneven bonds, angles 80 to 103°]", "P1, P2, P3 and P4": "4 O at 1.47 to 1.59 Å", "O1 and O2": "2 P at 1.57 Å (180° apart)", "O3, O7, O9 and O10": "1 P at 1.47 to 1.51 Å and 1 Nb at 2.04 to 2.29 Å (P–O–Nb 144 to 155°)", "O4, O6, O12, O14 and O15": "1 P at 1.51 to 1.52 Å and 1 Nb at 2.01 to 2.04 Å (P–O–Nb 149 to 168°)", "O5 and O13": "1 Nb at 1.69 Å", "O8 and O11": "2 P at 1.57 to 1.59 Å (136 to 141° apart)", "O16": "1 P at 1.47 Å and 1 Nb at 2.30 Å (P–O–Nb 157°)"}, "lowest_mixture_of_other_formulas": [{"formula": "Nb5O2(PO4)7", "space_group": "C2/c", "share_of_atoms": 0.8, "formation_energy_eV_per_atom": -2.613}, {"formula": "P2O5", "space_group": "Pnma", "share_of_atoms": 0.2, "formation_energy_eV_per_atom": -2.118, "structure_is_from": "the Materials Project"}], "energy_above_that_mixture_meV_per_atom": 16}, "measured": ["Measured: volume 13.70 Å³/atom (diffraction)."], "structure": {"cell": {"a": 6.686, "b": 8.428, "c": 11.06, "alpha": 74.47, "beta": 89.27, "gamma": 89.57}, "sites": [["Nb", "2i", 0.2358, 0.2933, 0.154], ["Nb", "2i", 0.2551, 0.2974, 0.6471], ["P", "2i", 0.0609, 0.6825, 0.5955], ["P", "2i", 0.1199, 0.9137, 0.1206], ["P", "2i", 0.3785, 0.9163, 0.6223], ["P", "2i", 0.4418, 0.6803, 0.1032], ["O", "1a", 0, 0, 0], ["O", "1f", 0.5, 0, 0.5], ["O", "2i", 0.0038, 0.2099, 0.791], ["O", "2i", 0.0193, 0.3181, 0.5314], ["O", "2i", 0.0266, 0.3331, 0.0662], ["O", "2i", 0.1, 0.2747, 0.3206], ["O", "2i", 0.1759, 0.5282, 0.6578], ["O", "2i", 0.2104, 0.8333, 0.5618], ["O", "2i", 0.2166, 0.0443, 0.1711], ["O", "2i", 0.2752, 0.049, 0.6695], ["O", "2i", 0.2931, 0.8323, 0.0586], ["O", "2i", 0.3212, 0.5254, 0.1525], ["O", "2i", 0.4335, 0.3371, 0.533], ["O", "2i", 0.4401, 0.3166, 0.0143], ["O", "2i", 0.4303, 0.2816, 0.7961], ["O", "2i", 0.4987, 0.7972, 0.7155]], "relaxed_in": "r²SCAN", "before_relaxation": {"source": "a calculated one from the Open Quantum Materials Database", "space_group": "P-1", "cell": {"a": 6.619, "b": 8.398, "c": 10.851, "alpha": 74.04, "beta": 89.05, "gamma": 89.6}, "sites": [["Nb", "2i", 0.2272, 0.2914, 0.1538], ["Nb", "2i", 0.2581, 0.3005, 0.6448], ["P", "2i", 0.0658, 0.6816, 0.5929], ["P", "2i", 0.1214, 0.9104, 0.1215], ["P", "2i", 0.3749, 0.9154, 0.6243], ["P", "2i", 0.434, 0.6788, 0.1031], ["O", "1a", 0, 0, 0], ["O", "1f", 0.5, 0, 0.5], ["O", "2i", 0.0003, 0.2216, 0.7913], ["O", "2i", 0.0067, 0.3277, 0.5366], ["O", "2i", 0.0086, 0.3266, 0.0648], ["O", "2i", 0.1061, 0.2742, 0.3273], ["O", "2i", 0.1894, 0.5332, 0.6633], ["O", "2i", 0.2045, 0.8415, 0.5555], ["O", "2i", 0.2175, 0.0388, 0.1779], ["O", "2i", 0.2705, 0.0483, 0.6742], ["O", "2i", 0.2993, 0.8402, 0.0502], ["O", "2i", 0.2996, 0.5295, 0.1513], ["O", "2i", 0.4316, 0.3385, 0.5186], ["O", "2i", 0.4344, 0.3253, 0.0107], ["O", "2i", 0.446, 0.285, 0.7895], ["O", "2i", 0.4895, 0.79, 0.7208]]}}, "notes_on_the_results": {"notes": ["DFT reaches this structure both by itself and after a learned potential has taken the relaxation's first steps. No distortion of lower symmetry was looked for, except any that an order of spins or orbitals brings, so the crystal may be unstable against one.", "Through its 6 O, each Nb shares corners with 5 P. Through their 4 O, P1 and P4 each share corners with 3 Nb and 1 P (P–O–P 136 to 141°). Through their 4 O, P2 and P3 each share corners with 2 Nb and 2 P (P–O–P 136 to 180°).", "Another structure of this formula, one from the Materials Project in space group P2_1, lies 1 meV per atom below the crystal, which counts as a tie, and its volume is about 2% smaller.", "The relaxed crystal is itself among the listed phases, one from the Materials Project, and the Materials Project or the COD lists a sample in its space group.", "No moments survive from a start with parallel spins.", "The band gap is indirect, from the zone-boundary point k = (0.5, 0.5, 0) to Γ. The least direct gap lies at Γ. Here k is in the reciprocal axes of the conventional cell."]}, "run_times": {"relaxation_and_ground_state": ["The learned potential PET-MAD, first guess at the structure, which DFT may not use (42 atoms): 17 s on 4 vCPUs (Intel Xeon).", "r²SCAN single point, 3 runs (42 atoms): from 15 s (18 k-points, spin-polarised) to 25 s (72 k-points) on 16 vCPUs (AMD EPYC), summing to 56 s.", "r²SCAN relaxation, 2 runs (42 atoms, 18 k-points): 19 s (7 steps) and 41 s (14 steps) on 16 vCPUs (AMD EPYC).", "r²SCAN single point with band energies, 3 runs (42 atoms, 18 k-points): from 14 s (bands at 15 k-points) to 34 s (bands at 95 k-points) on 16 vCPUs (AMD EPYC), summing to 63 s.", "Together these used 49 vCPU-minutes."]}}